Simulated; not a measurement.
{"formula": "LiAuS", "space_group": "Fddd", "property": "orbital make-up of the electronic states", "method": {"name": "r²SCAN, with Löwdin's projections of the states", "program": "our DFT code", "known_error": "In our tests on 61 crystals, our DFT code and VASP agreed within 0.05 eV on a centre and 1 point on a share nine times in ten, but another choice of orbitals often changes a share by 10 to 60% of itself, and typically moves a centre by 0.1 eV, or by 0.3 for an early metal's d and 0.7 for a metal's p."}, "notes": ["Our DFT code projects the states on free atoms' orbitals, made orthogonal by Löwdin's method, and our own script averages over energy, so counts and shares are approximate.", "A shell's centre is the mean energy of the middle 80% of its filled states, over all its element's atoms, and its marks are the means around their 10% and 90% points. Its count includes its share of the bonds, so a formally empty shell has one too.", "Energies are from the valence-band top, and states are counted down to −12 eV, or −17 for S 3p. A shell may have gaps between its marks, so its centre is a mean and needn't be a level. Weight in a distant band can pull a mark far out, and the centre too.", "The shares of the highest filled and the lowest empty state are means over any states that are degenerate with them. Those within 0.3 eV can differ, since a flatter band nearby can outweigh that state.", "These states are calculated without spin–orbit coupling, which would split Au 5d.", "The remaining notes are on the crystal's structure and ground state.", "The gap in r²SCAN is typically 20 to 30% too narrow, by our tests.", "With spin–orbit coupling a gap in r²SCAN is usually too narrow, so it needn't be nearer the real one than the gap without."], "caution": "Some of these results are doubtful; see the notes after them.", "structure": {"origin_choice": 2, "cell": {"a": 9.052, "b": 8.986, "c": 11.246}, "sites": [["Li", "16g", 0.125, 0.125, 0.4767], ["Au", "16c", 0, 0, 0], ["S", "16f", 0.125, 0.4123, 0.125]], "relaxed_in": "r²SCAN", "starting_structure": "a measured one from the Crystallography Open Database"}, "values": {"filled_shells": {"Au 5d": {"electrons_per_atom": 9.6, "centre_eV": -3.18, "lower_mark_eV": -5.0, "upper_mark_eV": -1.4}, "S 3p": {"electrons_per_atom": 5.0, "centre_eV": -3.08, "lower_mark_eV": -5.7, "upper_mark_eV": -0.8}}, "shares_within_0.3_eV_of_the_valence_band_top_percent": {"Au 5d": 46, "S 3p": 35, "the rest": 19}, "shares_within_0.3_eV_of_the_conduction_band_bottom_percent": {"S 3p": 3, "Au 5d": 1, "the rest": 96}, "shares_of_the_highest_filled_state_percent": {"Au 5d": 52, "S 3p": 26, "the rest": 22}, "shares_of_the_lowest_empty_state_percent": {"S 3p": 2, "the rest": 98}}, "ground_state": {"method": "r²SCAN", "program": "our DFT code", "energy_above_hull_meV_per_atom": 0, "magnetic_order": "none"}, "notes_on_the_results": {"notes": ["The rest of the states lies in shells that aren't named, such as most elements' outer s, or in no orbital, as between the atoms. At the conduction-band bottom it is so large that the named shells are a poor description. Most metals' empty p shells aren't projected on, so their neighbours' counts and shares take in part of that weight.", "The remaining notes are on the crystal's structure and ground state.", "Learned potentials relaxed some other structures of this formula and put them higher, and DFT didn't calculate them, so one may still be lower."]}, "run_times": {"this_property": ["Our DFT code, r²SCAN single point with density of states (12 atoms, 5×5×5 k-mesh, 10×10×10 k-mesh for the density of states): 17 s on 16 vCPUs (AMD EPYC)."]}}